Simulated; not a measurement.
{"formula": "Rb3Sn2(SO4)2Cl3", "space_group": "C2/m", "property": "refractive index and optical absorption", "method": {"name": "r²SCAN by independent particles, moved to HSE06's gap, without excitons, local fields, phonons or spin–orbit coupling", "program": "dft", "known_error": "In our tests on 54 crystals with direct gaps over 1.2 eV, it missed the refractive index measured below the gap by 3% on average, while Abbe numbers were about a quarter too high, and absorption near the edge was often only half the measured."}, "notes": ["The onsets share the error of HSE06's gap. In our tests on 31 oxides and halides of Zn, Cd, Ga, In, Ge, Sn or Sb, HSE06's gap was nearly always narrower than the measured one, by 0.55 eV on average.", "Coordinates of k are in the reciprocal axes of the conventional cell.", "The remaining notes are on the crystal's structure and ground state.", "The gap in r²SCAN is typically 20 to 30% too narrow, by our tests."], "values": {"refractive_index_at_long_wavelengths": 1.73, "electronic_permittivity": 3.0, "refractive_index_at_589_nm": 1.77, "refractive_index_at_589_nm_by_polarisation": {"at 22° from a": 1.73, "along b": 1.79, "at 28° from c": 1.79}, "birefringence_at_long_wavelengths": 0.046, "birefringence_at_589_nm": 0.059, "abbe_number": 25, "onset_of_direct_absorption_at_1_per_μm_eV": 4.29, "onset_above_band_gap_eV": 0.4, "onset_of_direct_absorption_at_10_per_μm_eV": 4.67, "direct_absorption_at_589_nm_per_μm": 0, "efficiency_of_an_ideal_solar_cell_0.5_μm_thick_by_direct_absorption_percent": 0.0}, "structure": {"cell": {"a": 21.33, "b": 5.209, "c": 6.977, "beta": 95.84}, "sites": [["Rb", "2a", 0, 0, 0], ["Rb", "4i", 0.2043, 0, 0.2385], ["Sn", "4i", 0.4149, 0, 0.41], ["S", "4i", 0.1734, 0, 0.7362], ["Cl", "2c", 0, 0, 0.5], ["Cl", "4i", 0.4099, 0, 0.7692], ["O", "4i", 0.1239, 0, 0.8659], ["O", "4i", 0.2368, 0, 0.8364], ["O", "8j", 0.1668, 0.2315, 0.6049]], "relaxed_in": "r²SCAN", "starting_structure": "a calculated one from the Open Quantum Materials Database"}, "ground_state": {"method": "r²SCAN", "program": "dft", "energy_above_hull_meV_per_atom": 42, "magnetic_order": "none"}, "notes_on_the_results": {"notes": ["Every transition is moved up by 0.59 eV, which makes the least direct gap 4.29 eV, as in HSE06. The band gap in HSE06 is 3.90 eV, and without phonons nothing is absorbed between the two.", "The transition across r²SCAN's least direct gap, at the zone-boundary point k = (1, 0, −0.5), is allowed: its Kane energy 2|p|²/m is 1.50 eV, as a mean over polarisations.", "Some polarisation reaches 1 per μm at 4.29 eV, and at 4.64 eV all of them do, a spread of 0.35 eV. The first polarisation lies at 42° from c and the last at 39° from c, 81° apart.", "Up to 11 eV, the mean ε₂, smoothed by 0.1 eV, has peaks of 2.1 at 4.9 eV, 2.6 at 5.7 eV, 2.2 at 6.3 eV and 2.4 at 9.8 eV."]}, "run_times": {"this_property": ["HSE06 single point with band energies (18 atoms, 15 k-points, bands at 6 k-points): 29 s on 16 vCPUs (Intel Xeon).", "r²SCAN single point with independent-particle optics (18 atoms, 48 k-points, 24-point k-mesh for the optics, 141 bands, k·p interpolation between the k-points): 1.8 min on 4 vCPUs (Intel Xeon).", "r²SCAN single point with independent-particle optics (18 atoms, 48 k-points, 1 k-point for the optics, 38 empty bands): 45 s on 4 vCPUs (Intel Xeon).", "Together these used 18 vCPU-minutes."]}}